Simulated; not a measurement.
{"formula": "K2Li2USe4", "space_group": "C2/m", "property": "relaxed structure and formation energy", "method": {"name": "r²SCAN+rVV10", "program": "dft", "known_error": "On compounds of Pa to Cm in our tests, with or without rVV10, it missed over 50 measured formation enthalpies by 0.07 to 0.08 eV per atom and 147 volumes by 2.2% on average. Its competing phases and elements may have used any of our builds. Put on one zero, their energies agreed within 0.13 meV per atom in nine of ten, but about one magnetic run in fifty ended in another state."}, "notes": ["A learned potential took the relaxation's first steps, and DFT finished it. No distortion of lower symmetry was looked for, except any that an order of spins or orbitals brings, so the crystal may be unstable against one.", "In our tests the cohesive energies of Th to Cm missed by up to 1 eV per atom.", "A label such as Se1 counts that element's sites, in the structure's order.", "The formation energy is relative to bcc K, bcc Li, α-U and trigonal Se.", "A partly filled 5f shell has several states in r²SCAN, and a calculation can end in one that is up to 0.1 eV per atom above the lowest, with another gap and another ranking of the magnetic orders.", "The moments on uranium are the spins alone, without the orbital moment, which opposes the spin and is usually as large or larger. The real moments on uranium, and their order, may be quite different, or they may vanish.", "Uranium has no stable isotope, so this crystal is radioactive.", "Its gap is called direct or indirect in the zone of the magnetic cell, which is twice as large as the crystal's primitive cell and folds its bands. r²SCAN puts the filled 5f levels of uranium too high and the empty ones too low, so the real gap may be much wider than r²SCAN's.", "r²SCAN+rVV10 can choose the wrong magnetic order, or give one to a crystal that really has none."], "caution": "Some of these results are doubtful; see the notes after them.", "values": {"formation_energy_eV_per_atom": -1.545, "cohesive_energy_eV_per_atom": 3.98, "band_gap_eV": 0.74, "gap_is_direct": false, "least_direct_gap_eV": 0.91, "density_g_per_cm3": 4.6, "volume_Å3_per_atom": 25.9, "magnetic_order": "antiferromagnetic", "kind_of_order_is_decided_in_this_method": false, "net_moment_μB_per_formula_unit": 0.0, "dimensions_of_bonding": 3, "is_polar": false, "nearest_neighbours_Å": {"Li–Se": 2.53, "U–Se": 2.83, "K–Se": 3.37}, "neighbours": {"K": "7 Se at 3.37 to 3.50 Å", "Li": "4 Se (3 at 2.53 and 1 at 2.58 Å) [LiSe₄ tetrahedron, angles 105 to 114°]", "U": "6 Se (2 at 2.83 and 4 at 2.87 Å) [USe₆ octahedron, angles 85 to 95°]", "Se1": "3 Li (2 at 2.53 and 1 at 2.58 Å), 1 U at 2.83 Å and 3 K (2 at 3.37 and 1 at 3.40 Å)", "Se2": "1 Li at 2.53 Å, 2 U at 2.87 Å and 4 K (2 at 3.48 and 2 at 3.50 Å)"}, "shortest_distances_of_other_pairs_Å": {"Li–Li": 2.92, "Li–U": 3.53, "K–Li": 3.58, "K–K": 3.95}}, "structure": {"cell": {"a": 15.269, "b": 4.236, "c": 7.698, "beta": 110.54}, "sites": [["K", "4i", 0.1371, 0, 0.5627], ["Li", "4i", 0.3173, 0, 0.0106], ["U", "2a", 0, 0, 0], ["Se", "4i", 0.197, 0, 0.1774], ["Se", "4i", 0.4838, 0, 0.2384]], "relaxed_in": "r²SCAN+rVV10", "before_relaxation": {"source": "a calculated one from the Alexandria database", "space_group": "C2/m", "cell": {"a": 15.44, "b": 4.252, "c": 7.817, "beta": 110.28}, "sites": [["K", "4i", 0.1378, 0, 0.5632], ["Li", "4i", 0.3182, 0, 0.0117], ["U", "2a", 0, 0, 0], ["Se", "4i", 0.1955, 0, 0.1743], ["Se", "4i", 0.4839, 0, 0.2342]]}}, "notes_on_the_results": {"notes": ["Through its 4 Se, Li shares edges with 2 Li and 2 U, and corners with 2 Li (Li–Se–Li 114°) and 1 U. Through its 6 Se, U shares edges with 4 Li and 2 U, and corners with 2 Li. That count leaves out K.", "No energy above the hull was calculated in this method.", "The magnetic order is undecided, since the lowest states are too close to rank with confidence.", "The gap can differ in other magnetic orders that lie close in energy.", "The f electrons can settle in several states here, and a plain start needn't reach the lowest. So after a first relaxation and search of the magnetic orders, the DFT code searched for it, on coarse settings and with no symmetry imposed. The r²SCAN+rVV10 structure and order were then found again, starting from that search's orbitals, which have less symmetry than the structure that is given, as the final ones may. A lower state may still exist, as in a larger cell. Each search of the orbitals was also tried with a negligible U, of 10⁻⁶ eV, which can change where it ends. The crystal isn't compared with competing phases, since their orbitals weren't searched in that way. The ground state wasn't run with spin–orbit coupling."]}, "run_times": {"relaxation_and_ground_state": ["The learned potential PET-OMat, first guess at the structure, which DFT may not use (9 atoms): 8 s on 4 vCPUs (AMD EPYC).", "r²SCAN+rVV10 single point, 7 runs (9 atoms): from 10 s (60 k-points, light settings) to 30 s (48 k-points, spin-polarised) on 4 vCPUs (AMD EPYC), summing to 2.1 min.", "r²SCAN+rVV10 single point, 8 runs (spin-polarised): from 8 s (18 atoms, 30 k-points, light settings) to 50 s (18 atoms, 96 k-points) on 16 vCPUs, summing to 2.5 min.", "r²SCAN+rVV10 relaxation, 3 runs (spin-polarised): from 4.0 min (9 atoms, 200 k-points, 7 steps) to 11 min (9 atoms, 200 k-points, 2 steps) on 16 vCPUs, summing to 23 min.", "r²SCAN+rVV10 relaxation (18 atoms, 48 k-points, spin-polarised, 4 steps): 9.4 min on 32 vCPUs (AMD EPYC).", "r²SCAN+rVV10 relaxation (9 atoms, 96 k-points, spin-polarised, 9 steps): 14 min on 4 vCPUs (Intel Xeon).", "r²SCAN+rVV10 relaxation, with its SCF unconverged (18 atoms, 48 k-points, spin-polarised, 2 steps): 6.8 min on 16 vCPUs (AMD EPYC).", "r²SCAN+rVV10 single point, 2 runs (18 atoms, 100 k-points, spin-polarised): 9.7 to 16 min each on 16 vCPUs (AMD EPYC).", "r²SCAN+rVV10 single point, 23 runs: from 15 s (9 atoms, 60 k-points, light settings) to 20 min (18 atoms, 42 k-points, spin-polarised) on 4 vCPUs (Intel Xeon), summing to 78 min.", "r²SCAN+rVV10 search for the lowest filling of the orbitals, 6 runs (spin-polarised, light settings): from 21 s (9 atoms, 12 k-points) to 2.7 min (18 atoms, 8 k-points) on 4 vCPUs (Intel Xeon), summing to 5.4 min.", "r²SCAN+rVV10 single point with band energies, 2 runs (18 atoms, 100 k-points, spin-polarised): 4.9 min (bands at 171 k-points) and 5.2 min (bands at 62 k-points) on 16 vCPUs (Intel Xeon).", "Together these used 30 vCPU-hours."]}}